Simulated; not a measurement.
{"formula": "Ba4AsSe3", "space_group": "Pm-3m", "property": "magnetic ground state among collinear orders", "method": {"name": "r²SCAN+rVV10", "program": "dft", "known_error": "On metals with no moment on V to Ni or in an f shell in our tests, it told rightly whether a magnet has a net moment or is an antiferromagnet in 4 of 7, gave moments to 7 of 18 that have no magnetic order, and made weak magnets' moments several times too large. Its competing phases and elements may have used any of our builds. Put on one zero, their energies agreed within 0.13 meV per atom in nine of ten, but about one magnetic run in fifty ended in another state."}, "notes": ["The moments are spins alone, and a site's is that within a sphere whose radius is about 0.4 of its atom's shortest bond.", "r²SCAN+rVV10 can give a metal moments that are too large, or that the real one lacks, and can choose the wrong order."], "caution": "Some of these results are doubtful; see the notes after them.", "values": {"magnetic_order": "ferromagnetic", "kind_of_order_is_decided_in_this_method": true, "net_moment_μB_per_formula_unit": 1.0, "magnetisation_T": 0.04, "site_moments_μB": {"As": 0.63}, "spin_polarisation_at_fermi_level_percent": -97, "whole_band_gap_of_the_insulating_spin_eV": 1.83, "list_of_orders": [{"order": "parallel spins", "energy_meV_per_magnetic_atom": 0}, {"order": "spins opposed in 1/6 of the As–As pairs at 6.62 Å", "energy_meV_per_magnetic_atom": 11.9}, {"order": "spins opposed in 1/3 of the As–As pairs at 6.62 Å (0.5 μB on As)", "energy_meV_per_magnetic_atom": 20}, {"order": "spins opposed in 2/3 of the As–As pairs at 6.62 Å (0.3 μB on As)", "energy_meV_per_magnetic_atom": 24}]}, "structure": {"cell": {"a": 6.622}, "sites": [["Ba", "1a", 0, 0, 0], ["Ba", "3c", 0, 0.5, 0.5], ["As", "1b", 0.5, 0.5, 0.5], ["Se", "3d", 0.5, 0, 0]], "relaxed_in": "r²SCAN+rVV10", "starting_structure": "a calculated one from the Alexandria database"}, "ground_state": {"method": "r²SCAN+rVV10", "program": "dft", "energy_above_hull_meV_per_atom": 100}, "notes_on_the_results": {"notes": ["By their coarse meshes of k-points, the list's energies can be several meV off.", "The polarisation is averaged over about 0.1 eV, and is negative since it favours the minority spin.", "This is the lowest state found from six collinear starts. The list's distances and energies, per As, are from rougher runs with fewer k-points, on the structure relaxed from parallel spins. With the two compared states relaxed and with the full k-points, the best other state of short period (spins opposed in 1/3 of the pairs at 6.62 Å) lies 20 meV per As higher. An order that turns over less often, as with two layers up and two down, or unevenly, as with one spin in four, lies closer to parallel spins, at +12.2 meV per As with the full k-points, but isn't counted as the best other state. The list leaves out the state without moments, which lies at +41.", "It is a half-metal, with its gap in the majority spin."]}}